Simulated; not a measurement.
{"formula": "MnAu5Bi", "space_group": "P4/mmm", "property": "magnetic ground state among collinear orders", "method": {"name": "r²SCAN", "program": "dft", "known_error": "On metals of V to Ni other than oxides and halides in our tests, it told rightly whether a magnet has a net moment or is an antiferromagnet in 82 of 96, made strong magnets' net moments 14% too large on average, and gave moments to 13 of 22 that have no magnetic order. Its competing phases and elements may have used any of our builds. Put on one zero, their energies agreed within 0.13 meV per atom in nine of ten, but about one magnetic run in fifty ended in another state."}, "notes": ["The moments are spins alone, and a site's is that within a sphere whose radius is about 0.4 of its atom's shortest bond.", "A label such as Au2 counts that element's sites, in the structure's order.", "The values with spin–orbit coupling rest on a further run, with no atom moved and the spins started along c. All the others leave it out.", "Plain r²SCAN's moments in the antiferromagnetic metals that we tested were about right where the measured ones are large, but 1 to 2 μB too high where those are about 2 μB or less. Plain r²SCAN also gives moments, small or large, to many metals that have no magnetic order."], "caution": "Some of these results are doubtful; see the notes after them.", "values": {"magnetic_order": "antiferromagnetic", "kind_of_order_is_decided_in_this_method": true, "net_moment_μB_per_formula_unit": 0.0, "site_moments_μB": {"Mn": [4.37, -4.37], "Au2": [0.03, -0.03, 0.0]}, "with_spin_orbit": {"sizes_of_spin_moments_μB": {"Mn": 4.36}}, "without_it_on_the_same_k_points": {"sizes_of_spin_moments_μB": {"Mn": 4.37}}, "list_of_orders": [{"order": "the ground state's order (spins opposed in half of the Mn–Mn pairs at 4.05 Å and all at 8.62 Å)", "energy_meV_per_magnetic_atom": -30}, {"order": "spins opposed in half of the Mn–Mn pairs at 4.05 Å and none at 8.62 Å", "energy_meV_per_magnetic_atom": -18.5}, {"order": "spins opposed in none of the Mn–Mn pairs at 4.05 Å and all at 8.62 Å", "energy_meV_per_magnetic_atom": -1.7}, {"order": "parallel spins", "energy_meV_per_magnetic_atom": 0}, {"order": "spins opposed in all of the Mn–Mn pairs at 4.05 Å and all at 8.62 Å", "energy_meV_per_magnetic_atom": 13.2}]}, "structure": {"cell": {"a": 4.025, "c": 8.711}, "sites": [["Mn", "1a", 0, 0, 0], ["Au", "1c", 0.5, 0.5, 0], ["Au", "4i", 0, 0.5, 0.2378], ["Bi", "1d", 0.5, 0.5, 0.5]], "relaxed_in": "r²SCAN", "starting_structure": "a calculated one from the Alexandria database"}, "ground_state": {"method": "r²SCAN", "program": "dft", "energy_above_hull_meV_per_atom": 77}, "notes_on_the_results": {"notes": ["By their coarse meshes of k-points, the list's energies can be several meV off.", "Spins are opposed in half of the Mn–Mn pairs at 4.02 Å and in all at 5.69 Å. The spins form alternating (101) layers, 3.7 Å apart.", "This is the lowest state found from six collinear starts. The list's distances and energies, per Mn, are from rougher runs with fewer k-points, on the structure relaxed from parallel spins. With the two compared states relaxed and with the full k-points, this state lies 18.8 meV per Mn below parallel spins. The list leaves out further states, from +46 up."]}}